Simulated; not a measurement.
{"formula": "CaNiSiN", "space_group": "P4/nmm", "property": "surface energy and work function", "of": {"face": "(1 0 0)", "termination": "CaNiSiN, with CaNiSiN at 1.80 Å beneath it as cut"}, "method": {"name": "r²SCAN on a slab", "program": "dft", "known_error": "In our r²SCAN tests, work functions were 0.2 eV too low on average and up to 0.7 (37 faces of 16 crystals), and five elements' mean surface energies within 21% of measurement; compounds' are untested."}, "notes": ["The slab has no spin, so any moment that Ni would take up at the face is left out.", "The surface stress is rough: in our test on one face of a metal, it went from 0.8 to 1.9 N/m with the mesh and the thickness.", "The cut breaks 12.9 Ca–N (2.54 Å), 12.9 Ca–Si (3.07 Å), 6.5 Ni–Ni (2.54 Å) and 6.5 Ni–Si (2.28 Å) bonds per nm², for the two new faces together.", "The slab is bare and stoichiometric. A learned potential (PET-OMat) chose its cut and starting positions, from which r²SCAN relaxed it. A reconstruction may have been missed, and no other thickness was tried."], "structure": {"origin_choice": 2, "cell": {"a": 3.592, "c": 8.622}, "sites": [["Ca", "2c", 0.25, 0.25, 0.3636], ["Ni", "2a", 0.75, 0.25, 0], ["Si", "2c", 0.25, 0.25, 0.8371], ["N", "2c", 0.25, 0.25, 0.6415]], "relaxed_in": "r²SCAN", "starting_structure": "a calculated one, made by putting other elements into a structure from the Materials Project or the Crystallography Open Database and relaxing it with the learned potential PET-OMat", "slab": {"atoms": 24, "thickness_A": 10.8, "surface_cell": {"a": 3.59, "b": 8.62, "gamma": 90.0}}}, "values": {"surface_energy_J_per_m2": 1.55, "work_function_eV": 3.14, "tensile_surface_stress_averaged_over_directions_N_per_m": 0.1, "outer_atoms_move_out_from_slab_middle_A": {"Ca": -0.16, "Ni": -0.19, "Si": 0.15, "N": -0.18}}, "ground_state": {"method": "r²SCAN", "program": "dft", "energy_above_hull_meV_per_atom": 4, "magnetic_order": "none"}, "run_times": {"this_property": ["The learned potential PET-OMat, first guess at the structure, which DFT may not use (8 atoms): 6 s on 4 vCPUs (AMD EPYC).", "The learned potential PET-OMat, screening and relaxations of candidate slabs, 3 runs (at most 112 atoms): from 33 s (1 face) to 4.2 min (13 faces) on 16 vCPUs, summing to 5.5 min.", "r²SCAN relaxation in a fixed cell (16 atoms, 121 k-points, cell with vacuum, 4 steps): 24 s on 4 vCPUs (Intel Xeon 6975P-C).", "r²SCAN relaxation in a fixed cell, 2 runs (cell with vacuum, 5 steps): 35 s (24 atoms, 55 k-points) and 60 s (32 atoms, 44 k-points) on 16 vCPUs (Intel Xeon).", "r²SCAN single point, 4 runs: from 29 s (16 atoms, 256 k-points, cell with vacuum) to 99 s (8 atoms, 1,920 k-points) on 4 vCPUs (Intel Xeon), summing to 3.8 min.", "r²SCAN single point, 2 runs (cell with vacuum): 41 s (24 atoms, 112 k-points) and 67 s (32 atoms, 96 k-points) on 16 vCPUs (Intel Xeon).", "Together these used 2.6 vCPU-hours.", "These runs were for 3 cuts of its faces together."]}}